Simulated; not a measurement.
{"formula": "CaCu2SiS4", "space_group": "I-42m", "property": "electronic permittivity and Born charges", "method": {"name": "HSE06 perturbation theory, with the ions held, on the structure from r²SCAN", "program": "dft", "known_error": "In our tests of HSE06 on 19 crystals without moments, the electronic permittivity was typically 2% from the measured one, and at worst 35% too low."}, "notes": ["The indices and the reflectance, at normal incidence, hold well below the gap and above the vibrations, and the polarisability is by Clausius and Mossotti's relation. A single permittivity is a mean over directions, and the single index and the reflectance follow from the mean electronic permittivity. The principal indices are listed lowest first, and the birefringence is their spread.", "Tensors have x along a and y in the plane of a and b, and a Born tensor is that of the atom at its site's listed position, with a row for each direction of the field.", "The structure's stability wasn't tested in HSE06.", "The remaining notes are on the crystal's structure and ground state.", "r²SCAN puts Cu's and Ag's filled d levels too high, so such a compound's gap is typically 0.6 to 1.1 eV too narrow, and can close."], "structure": {"cell": {"a": 5.876, "c": 9.074}, "sites": [["Ca", "2a", 0, 0, 0], ["Cu", "4d", 0, 0.5, 0.25], ["Si", "2b", 0, 0, 0.5], ["S", "8i", 0.2064, 0.2064, 0.3614]], "relaxed_in": "r²SCAN", "starting_structure": "a calculated one from the Alexandria database"}, "values": {"electronic_permittivity": 5.5, "refractive_index": 2.35, "principal_refractive_indices": [2.297, 2.369, 2.369], "birefringence": 0.072, "reflectance_below_the_gap": 0.162, "electronic_polarisability_Å3_per_formula_unit": 22.4, "electronic_permittivity_tensor": [[5.61, 0, 0], [0, 5.61, 0], [0, 0, 5.28]], "born_charges_e": [{"site": "Ca", "mean": 2.58, "tensor": [[2.63, 0, 0], [0, 2.63, 0], [0, 0, 2.47]]}, {"site": "Cu", "mean": 0.77, "tensor": [[0.9, -0.01, 0], [0.01, 0.9, 0], [0, 0, 0.49]]}, {"site": "Si", "mean": 2.95, "tensor": [[2.7, 0, 0], [0, 2.7, 0], [0, 0, 3.44]]}, {"site": "S", "mean": -1.76, "tensor": [[-1.78, -0.47, 0.18], [-0.47, -1.78, 0.18], [0.33, 0.33, -1.72]]}]}, "ground_state": {"method": "r²SCAN", "program": "dft", "energy_above_hull_meV_per_atom": 42, "magnetic_order": "none"}, "run_times": {"this_property": ["HSE06 single point (8 atoms, 3×3×3 k-mesh): 16 s on 16 vCPUs (Intel Xeon).", "HSE06 DFPT permittivity and Born charges with their ground state (8 atoms, 3×3×3 k-mesh, further k-points of its own for the field's response): 30 s on 16 vCPUs (Intel Xeon).", "Together these used 12 vCPU-minutes."]}}